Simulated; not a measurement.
{"formula": "Nb2Co2Ni", "space_group": "Immm", "property": "magnetocrystalline anisotropy and orbital moments", "method": {"name": "r²SCAN with spin–orbit coupling, in the projected form, by second variation, summed by tetrahedra", "program": "dft", "known_error": "On 20 ferromagnetic metals in our tests, given their measured structures and orders, it had the measured easy direction for 16 and the anisotropy constant within a factor of two for 10, but another order can reverse its sign. r²SCAN has no unique form for spins that can tilt. On 60 random magnets with small cells, in the DFT code but with smearing, older PAW data and coarser k-meshes, the spin–orbit part in its multicollinear form, which we trust less, differed from the projected form's by a median of 21%, and had the other sign for 6. In the projected form, second variation came within 10% of self-consistent runs for 56 of the 58 of those that had both."}, "notes": ["The anisotropy is for 0 K, and includes the dipolar energy. We haven't tested the orbital moments against measurements.", "The remaining notes are on the crystal's structure and ground state.", "r²SCAN puts the magnetic metals Cr, Fe and Co too low in energy beside many of their compounds, so one that has been made can seem unstable, most of all where that element is among its competing phases.", "r²SCAN can give a metal moments that are too large, or that the real one lacks, and can choose the wrong order."], "values": {"anisotropy_constant_MJ_per_m3": 0.14, "anisotropy_energy_meV_per_magnetic_atom": 0.03, "easy_axis": "a", "hard_axis": "c", "direction_is_clear_of_the_k_point_error": true, "orbital_moments_μB": {"spins along a": {"Nb": -0.002, "Co": 0.036, "Ni": 0.02}, "spins along b": {"Nb": -0.004, "Co": 0.041, "Ni": 0.017}}}, "structure": {"cell": {"a": 3.931, "b": 4.839, "c": 7.16}, "sites": [["Nb", "4i", 0, 0, 0.2925], ["Co", "4g", 0, 0.2722, 0], ["Ni", "2b", 0, 0.5, 0.5]], "relaxed_in": "r²SCAN", "starting_structure": "a calculated one from the Alexandria database"}, "ground_state": {"method": "r²SCAN", "program": "dft", "energy_above_hull_meV_per_atom": 134, "magnetic_order": "antiferromagnetic"}, "notes_on_the_results": {"notes": ["In the calculated order, spins are parallel out to 3.93 Å, and opposed in all of the Co–Co pairs at 4.09 Å and in none at 4.51 Å. The real crystal's pattern can be another.", "Spin–orbit coupling is added to the collinear state by second variation. In r²SCAN the spin moments within atomic spheres are Nb ±0.05, Co ±0.86, Ni ±0.34 μB. The magnetic atoms are taken to be those of Co.", "The easiest direction is a. Spins along b cost 0.0296 meV per magnetic atom more, and along c, the hardest, 0.0350. The barrier between the first two is K = 0.139 MJ/m³, to within about 0.048 from the k-points and how they are summed.", "In meV per magnetic atom, the energy along b less that along a is made of +0.0347 from spin–orbit coupling in second variation with smearing, −0.0007 from removing the smearing and −0.0044 from the dipolar fields between the atoms (without a sample's shape). Half the change in each element's spin–orbit energy is Nb −0.0294, Co +0.0179, Ni +0.0445. That splits what two elements cause together equally between them, and would add up to the first part if second order were exact.", "Orbital moments are means over a site's atoms, projected on orthogonalised (Löwdin) atomic orbitals, in second variation, and positive where parallel to the atom's spin.", "The dipolar part is summed over the spin density of the run without spin–orbit coupling. It leaves out each atom's field on itself, taking an atom to be all the points that lie nearest to it. With touching spheres as the atoms, it would be −0.0042 meV per magnetic atom, in place of −0.0044.", "In its projected form, r²SCAN sees the spin density only along the direction that is being tested, so a tilt of the spins away from that direction has no exchange field.", "The finest k-mesh has 2,880 points. The directions' energies are summed on it by tetrahedra, which have no smearing but converge more slowly with the k-mesh. The density, the spin and orbital moments and the elements' shares have a Gaussian smearing of 0.1 eV. The PAW data and the cutoff, of 561 eV, are the defaults of the DFT code."]}, "run_times": {"this_property": ["r²SCAN single point (10 atoms, 360 k-points, spin-polarised): 27 s on 8 vCPUs (Intel Xeon).", "NumPy and SciPy, dipolar sum over the spin density: 5 s on 8 vCPUs (Intel Xeon).", "r²SCAN single point with force-theorem magnetic anisotropy, continued from the converged state (10 atoms, 360 k-points, 2,880-point k-mesh for the non-self-consistent bands, spin-polarised): 6.5 min on 8 vCPUs (Intel Xeon).", "Together these used 56 vCPU-minutes."]}}